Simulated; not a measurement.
{"formula": "V12IrSn3", "space_group": "Pmmm", "property": "relaxed structure and formation energy", "method": {"name": "r²SCAN", "program": "dft", "known_error": "On magnetic metals in our tests, it missed measured formation enthalpies by 0.08 eV per atom and volumes by 2% on average. Its competing phases and elements may have used any of our builds. Put on one zero, their energies agreed within 0.13 meV per atom in nine of ten, but about one magnetic run in fifty ended in another state."}, "notes": ["A learned potential took the relaxation's first steps, and DFT finished it. No distortion of lower symmetry was looked for, except any that an order of spins or orbitals brings, so the crystal may be unstable against one.", "The values with spin–orbit coupling rest on a further run, with no atom moved and the spins started along c. All the others leave it out.", "The hull is built from a list of measured and predicted phases of these elements, in the same method. Most of those were relaxed by a learned potential and then loosely by DFT, which in a few left the potential's cell as it was.", "In our tests the cohesive energies of 22 transition metals missed by 0.4 eV per atom on average, and a compound carries its elements' errors in proportion.", "The states at the Fermi level are averaged over about 0.1 eV.", "A label such as V1 counts that element's sites, in the structure's order.", "The formation energy is relative to bcc V, fcc Ir and grey Sn.", "Our list of phases has no other structure of this formula, so none was compared.", "r²SCAN puts grey tin, the reference for Sn, about 0.1 eV per atom too far below white tin, the metal (against the real difference in Mehl et al., arXiv:2010.07168). So a metal's formation energy can be about 0.1 eV too high for each Sn atom, as our fit to measured intermetallics also finds, with a wide scatter. That changes its energy above the hull only where elemental Sn is a competing phase.", "r²SCAN can give a metal moments that are too large, or that the real one lacks, and can choose the wrong order."], "caution": "Some of these results are doubtful; see the notes after them.", "values": {"formation_energy_eV_per_atom": -0.211, "energy_above_hull_meV_per_atom": 40, "cohesive_energy_eV_per_atom": 4.77, "band_gap_eV": 0.0, "states_at_fermi_level_per_eV_per_atom": 0.89, "unenhanced_sommerfeld_coefficient_mJ_per_K2_per_mol_of_atoms": 2.1, "density_g_per_cm3": 8.12, "volume_Å3_per_atom": 14.82, "magnetic_order": "antiferromagnetic", "kind_of_order_is_decided_in_this_method": true, "net_moment_μB_per_formula_unit": 0.0, "formation_energy_with_spin_orbit_eV_per_atom": -0.214, "band_gap_with_spin_orbit_eV": 0.0, "states_at_fermi_level_with_spin_orbit_per_eV_per_atom": 0.88, "dimensions_of_bonding": 3, "is_polar": false, "nearest_neighbours_Å": {"V–V": 2.25, "V–Ir": 2.64, "V–Sn": 2.73}, "neighbours": {"V1 and V3": "10 V (2 at 2.25 to 2.56 and 8 at 2.92 to 2.99 Å), 2 Ir at 2.70 to 2.72 Å and 2 Sn at 2.76 to 2.79 Å", "V2 and V4": "10 V (2 at 2.43 to 2.57 and 8 at 3.01 to 3.11 Å) and 4 Sn at 2.73 to 2.77 Å", "V5": "10 V (2 at 2.39 to 2.52 and 8 at 2.92 to 3.11 Å), 1 Ir at 2.64 Å and 3 Sn (2 at 2.76 and 1 at 2.83 Å)", "Ir": "12 V (4 at 2.64, 4 at 2.70 and 4 at 2.72 Å) [distorted icosahedron]", "Sn1 and Sn2": "12 V at 2.73 to 2.83 Å [icosahedron]"}, "lowest_mixture_of_other_formulas": [{"formula": "V3Sn", "space_group": "Pm-3n", "share_of_atoms": 0.75, "formation_energy_eV_per_atom": -0.147, "structure_is_from": "the Materials Project"}, {"formula": "V3Ir", "space_group": "Pm-3n", "share_of_atoms": 0.25, "formation_energy_eV_per_atom": -0.563, "structure_is_from": "the Materials Project"}], "energy_above_that_mixture_meV_per_atom": 40}, "structure": {"cell": {"a": 4.912, "b": 4.908, "c": 9.835}, "sites": [["V", "2m", 0, 0.2605, 0], ["V", "2n", 0, 0.248, 0.5], ["V", "2s", 0.5, 0, 0.1146], ["V", "2s", 0.5, 0, 0.3692], ["V", "4x", 0.2566, 0.5, 0.2395], ["Ir", "1f", 0.5, 0.5, 0], ["Sn", "1h", 0.5, 0.5, 0.5], ["Sn", "2q", 0, 0, 0.2487]], "relaxed_in": "r²SCAN", "before_relaxation": {"source": "a calculated one from the Alexandria database", "space_group": "Pmmm", "cell": {"a": 4.903, "b": 4.909, "c": 9.879}, "sites": [["V", "2m", 0, 0.2587, 0], ["V", "2n", 0, 0.2428, 0.5], ["V", "2s", 0.5, 0, 0.1156], ["V", "2s", 0.5, 0, 0.3698], ["V", "4x", 0.2581, 0.5, 0.2401], ["Ir", "1f", 0.5, 0.5, 0], ["Sn", "1h", 0.5, 0.5, 0.5], ["Sn", "2q", 0, 0, 0.2497]]}}, "notes_on_the_results": {"notes": ["In its magnetic order, a distortion shifts atoms by up to 0.01 Å, which is averaged out in the structure that is given."]}, "run_times": {"relaxation_and_ground_state": ["The learned potential PET-OMat, first guess at the structure, which DFT may not use (16 atoms): 7 s on 4 vCPUs (Intel Xeon).", "r²SCAN single point, 4 runs (16 atoms): from 18 s (144 k-points, light settings) to 37 s (48 k-points, spin-polarised) on 4 vCPUs (AMD EPYC), summing to 1.7 min.", "r²SCAN single point, 50 runs: from 14 s (16 atoms, 384 k-points) to 4.3 min (32 atoms, 72 k-points, spin-polarised, light settings) on 16 vCPUs (AMD EPYC), summing to 45 min.", "r²SCAN relaxation, 5 runs (spin-polarised): from 41 s (16 atoms, 180 k-points, 5 steps) to 2.8 min (32 atoms, 90 k-points, 6 steps) on 16 vCPUs (AMD EPYC), summing to 5.8 min.", "r²SCAN single point with band energies (32 atoms, 192 k-points, bands at 120 k-points, spin-polarised): 4.2 min on 16 vCPUs (AMD EPYC).", "r²SCAN single point with density of states (32 atoms, 54 k-points, 432-point k-mesh for the density of states, spin-polarised): 2.0 min on 16 vCPUs (AMD EPYC).", "r²SCAN+SOC single point with density of states (32 atoms, 54 k-points, 432-point k-mesh for the density of states): 5.1 min on 16 vCPUs (AMD EPYC).", "Together these used 17 vCPU-hours."]}}